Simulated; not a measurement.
{"formula": "CuIn", "space_group": "P6/mmm", "property": "surface energy and work function", "of": {"face": "(1 0 -1 1)", "terminations": ["In, with CuIn at 0.54 Å beneath it as cut", "2 Cu, with In at 1.07 Å beneath it as cut"]}, "method": {"name": "r²SCAN on a slab", "program": "dft", "known_error": "In our r²SCAN tests, work functions were 0.2 eV too low on average and up to 0.7 (37 faces of 16 crystals), and five elements' mean surface energies within 21% of measurement; compounds' are untested."}, "notes": ["The surface stress is rough: in our test on one face of a metal, it went from 0.8 to 1.9 N/m with the mesh and the thickness.", "The cut breaks 23.4 Cu–In (2.66 to 2.72 Å), 5.8 Cu–Cu (2.66 Å) and 2.9 In–In (3.07 Å) bonds per nm², for the two new faces together.", "The slab's two sides differ, so its energy and stress are their means, and any pair of numbers is in the order of the terminations.", "The slab is bare and stoichiometric. A learned potential (PET-OMat) chose its cut and starting positions, from which r²SCAN relaxed it, with its middle held. A reconstruction may have been missed, and no other thickness was tried."], "caution": "The crystal's structure or ground state is in some doubt; see the notes after the results.", "values": {"mean_surface_energy_J_per_m2": 0.96, "work_function_eV": [4.16, 4.18], "mean_tensile_surface_stress_averaged_over_directions_N_per_m": 1.0, "outer_atoms_move_out_from_slab_middle_A": [{"In": -0.05}, {"Cu": -0.38}]}, "structure": {"cell": {"a": 5.317, "c": 4.5}, "sites": [["Cu", "3f", 0.5, 0, 0], ["In", "1a", 0, 0, 0], ["In", "2d", "1/3", "2/3", 0.5]], "relaxed_in": "r²SCAN", "starting_structure": "a calculated one from the Alexandria database", "slab": {"atoms": 30, "thickness_A": 16.1, "surface_cell": {"a": 5.32, "b": 6.97, "gamma": 67.6}}}, "ground_state": {"method": "r²SCAN", "program": "dft", "energy_above_hull_meV_per_atom": 0, "magnetic_order": "none"}, "notes_on_the_results": {"notes": ["Another cut of this face gives 0.96 J/m².", "The remaining notes are on the crystal's structure and ground state.", "Learned potentials relaxed some other structures of this formula and put them higher, and DFT didn't calculate them, so one may still be lower."]}, "run_times": {"this_property": ["The learned potential PET-OMat, first guess at the structure, which DFT may not use (6 atoms): 9 s on 4 vCPUs (AMD EPYC).", "The learned potential PET-OMat, screening and relaxations of candidate slabs, 3 runs (at most 112 atoms): from 48 s (1 face) to 3.0 min (12 faces) on 16 vCPUs (AMD EPYC), summing to 4.7 min.", "r²SCAN relaxation in a fixed cell, 6 runs (cell with vacuum): from 11 s (18 atoms, 49 k-points, 5 steps) to 84 s (30 atoms, 49 k-points, 5 steps) on 16 vCPUs (Intel Xeon), summing to 5.0 min.", "r²SCAN single point, 4 runs: from 17 s (6 atoms, 1,815 k-points) to 71 s (6 atoms, 2,541 k-points) on 4 vCPUs (Intel Xeon), summing to 3.5 min.", "r²SCAN single point, 8 runs: from 27 s (12 atoms, 990 k-points) to 1.7 min (60 atoms, 55 k-points, cell with vacuum) on 16 vCPUs (Intel Xeon), summing to 8.6 min.", "Together these used 5.1 vCPU-hours.", "These runs were for 6 cuts of its faces together."]}}